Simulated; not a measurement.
{"formula": "PtS2", "space_group": "P-3m1", "property": "the gap in a hybrid whose exact exchange follows the crystal's screening at every distance", "method": {"name": "a range-separated dielectric-dependent hybrid, starting from the crystal as relaxed in r²SCAN+rVV10", "program": "dft", "run_in": "DD-RSH-CAM with spin–orbit coupling", "in_general": "DD-RSH-CAM (Chen et al., 2018, Phys. Rev. Materials 2, 073803) has full exact exchange at short range, and at long range a share 1/ε∞, by r²SCAN. Elements beyond Ni bring spin–orbit coupling, except beside some lanthanides. Zero-point motion is omitted. On 37 semiconductors without O or Cu, at measured cells, its mean error was 0.16 eV, and plain HSE06's 0.22. Many oxides' gaps are 0.5 to 1 eV too wide. The DFT code gives the permittivity, the screening and the levels. Our own scripts fit the range, and find the band edges, taking levels between the k-mesh's points from a like hybrid of shorter range.", "caveats": ["Where a band edge is made of d levels whose shell isn't full, DD-RSH-CAM's gap can be far too wide: by 1 to 3 eV in the monoxides from MnO to NiO (Liu et al., 2020, J. Phys.: Condens. Matter 32, 015502). In our tests it is 0.7 eV too wide in TiO₂, whose shell is empty, and in LiCoO₂, whose cobalt has no moment, it is 6.5 eV where HSE06 gives 4.2."]}, "notes": ["Where a band edge is made of d levels whose shell isn't full, DD-RSH-CAM's gap can be far too wide: by 1 to 3 eV in the monoxides from MnO to NiO (Liu et al., 2020, J. Phys.: Condens. Matter 32, 015502). In our tests it is 0.7 eV too wide in TiO₂, whose shell is empty, and in LiCoO₂, whose cobalt has no moment, it is 6.5 eV where HSE06 gives 4.2."], "caution": "Some of these results are doubtful; see the notes after them.", "values": {"band_gap_by_DD-RSH-CAM_in_eV": 1.15, "excess_of_the_least_direct_gap_over_the_band_gap_by_DD-RSH-CAM_in_eV": 0.4, "electronic_permittivity_by_r²SCAN": 14.92, "inverse_range_of_the_screening_in_Å⁻¹": 1.34}, "structure": {"cell": {"a": 3.552, "c": 5.127}, "sites": [["Pt", "1a", 0, 0, 0], ["S", "2d", "1/3", "2/3", 0.2391]], "relaxed_in": "r²SCAN+rVV10", "starting_structure": "a measured one from the Crystallography Open Database"}, "notes_on_the_results": {"notes": ["The DFT code calculated the crystal as relaxed in r²SCAN+rVV10, with no atom moved, and made its orbitals self-consistent in the dielectric-dependent hybrid DD-RSH-CAM. Here its share of exact exchange falls from 100% at short range to 6.7% at long range, and the rest is PBE's. The share is half way down when two electrons are 0.36 Å apart.", "The share at long range is the inverse of the electronic permittivity, which by perturbation theory in r²SCAN is 14.9, the mean of the principal values 9.9, 17.4 and 17.4. One share is a rough description of screening that differs so much by direction.", "The inverse range, μ = 1.34 Å⁻¹, is fitted to the screening, as calculated at 238 wavevectors in the random-phase approximation on r²SCAN's bands.", "Band gap in DD-RSH-CAM, with spin–orbit coupling: 1.15 eV, indirect, from Γ to a point near k = (0, 0.28, 0.3). The least direct gap is 1.55 eV, at a point near k = (0, 0.26, 0.28). Without the coupling the band gap is 1.07 eV. Here k is in the reciprocal axes of the conventional cell."]}, "run_times": {"this_calculation": ["r²SCAN DFPT permittivity and Born charges with their ground state (3 atoms, 450 k-points, 576-point k-mesh for the field's response in a reduced basis): 3.8 min on 4 vCPUs (Intel Xeon).", "RPA@r²SCAN dielectric matrix at one q-point with its ground state (3 atoms, 9 k-points, 503 empty bands, 150 eV screening cutoff): 5 s on 4 vCPUs (Intel Xeon).", "DD-RSH-CAM single point, 2 runs (3 atoms, 288 k-points): 8 to 10 s each on 16 vCPUs.", "DD-RSH-CAM's screened stand-in single point with band energies (3 atoms, 288 k-points, bands at 3 k-points): 17 s on 16 vCPUs (Intel Xeon).", "r²SCAN+SOC single point with band energies (3 atoms, 240 k-points, with a search for the band edges over many further k-points): 57 s on 4 vCPUs (Intel Xeon).", "DD-RSH-CAM+SOC single point (3 atoms, 288 k-points): 27 s on 16 vCPUs (AMD EPYC).", "DD-RSH-CAM's screened stand-in+SOC single point with band energies (3 atoms, 288 k-points, bands at 3 k-points): 2.4 min on 16 vCPUs (AMD EPYC).", "Together these used 74 vCPU-minutes."]}}